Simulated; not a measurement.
{"material": "amorphous SiO₂/largely crystalline HfO₂ with an oxide layer of 50% Li and 50% U", "family": "dipole layers between amorphous silica and largely crystalline hafnia", "design": {"dopant": "Li", "codopant": "U", "share": 50}, "added_cations_1e14_per_cm2": {"Li": 3.63, "U": 3.63}, "method": "Learned potentials made this structure. NEP89 quenched the two films, and PET-MAD relaxed them, and then, with every mass set to 25 u, melted the middle of the stack at 5000 K, held it at 3200 K for 4.5 ps, cooled it to 1400 K in 9 ps and then to 100 K, and relaxed it. r²SCAN at 500 eV (PAW, Γ point, dipole correction) then relaxed it for up to 12 steps, towards 0.12 eV/Å. Atoms tagged 0 stayed where the potentials put them, and those tagged 2 moved as one body. The undoped stacks' and crystalline oxides' values were calculated beforehand in the DFT code, with the same PAW files. A threshold shift is the vacuum step of a blank, which is the same stack with a layer of HfO₂, less this stack's.", "check_against_measurements": "This method missed its check: for six elements, differences between mean shifts were 0.32 V off, where 0.25 was allowed and predicting no change gives 0.44. That supports a large change's direction, and not its size. The other quantities are unchecked. No measured shift was compared for Li. No measured shift was compared for U.", "limits": "There is no silicon channel, gate metal or fixed charge, and the layer was put at the interface by hand. The potentials have no explicit long-range electrostatics. PET-MAD's energies favour large dipoles more than r²SCAN's do, so it probably exaggerates differences between layers. The slab's free faces can set its gap. The melt's height is fixed by an assumed volume for each oxide, which the added thickness mostly repeats.", "note": "This is one small glass. Its step scatters from glass to glass by 0.6 to 1.2 V, depending on the layer, so only the mean of many is a prediction. A state's shares are as the DFT code divides it among the atoms, and another division would give other shares.", "zero_of_the_shifts": "The blank only adds HfO₂ to HfO₂, which should shift nothing, yet its vacuum step lies 0.26 ± 0.05 V from that of the stack with no layer, for an unknown cause. So the zero of these shifts is unsure by about that much, and those from the blank were mostly more negative than the measured ones.", "threshold_shift_of_all_cells_V": {"mean": -0.603, "standard_error": 0.077, "cells": 122, "mean_from_the_stack_with_no_layer": -0.338}, "r2SCAN": {"vacuum_step_hafnia_less_silica_eV": -0.711, "slab_gap_eV": 1.835, "highest_filled_state_shares": {"O": 0.76, "Si": 0.0, "Hf": 0.02, "U": 0.22, "Li": 0.0}, "lowest_empty_state_shares": {"O": 0.08, "Si": 0.0, "Hf": 0.0, "U": 0.92, "Li": 0.0}, "threshold_shift_V": -0.677, "largest_force_left_eV_per_angstrom": 0.318, "dopants": {"Li": {"effective_coordination_number": 2.83, "oxygen_bond_angstrom": 1.924, "share_of_its_oxygens_on_Si": 0.58, "share_of_its_oxygens_on_Hf": 0.5}, "U": {"effective_coordination_number": 3.33, "oxygen_bond_angstrom": 1.929, "share_of_its_oxygens_on_Si": 0.29, "share_of_its_oxygens_on_Hf": 0.47}}, "Si_O_Si_bridges": 42, "oxygens_on_one_Si": 11, "O_O_bonds": 0}, "structure_from_the_learned_potentials": {"cell_angstrom": [10.5, 10.5, 29.0], "elements": "O O O Si O O Si Si O O O O O O Si O O Si Si O O O Si O O Si Si Si Si O O O Si Si O O O O O O O O O Si O Si O O O O O O Si Si Si O Si O Si O Si O O Si O Si Si O O O O O O O Hf O O O Hf O O O Hf O O O O Hf Hf Hf O Hf Hf Hf O Hf Hf O Hf O Hf Hf O O O Hf Hf O O O O O Hf O O O Hf O O O Hf Hf O Hf O Hf Hf O O O O O O O O O Hf O O O O O O O O U O Li O O O O O U O Li O Li O Li U U O O O O", "tags": "0010101110110011100001100000111101010111100011001100110001111111000011002121222112111212221121211121112122122111121222122221211111122211222212121111111111111111111111", "positions_angstrom": [[1.993, 1.491, 8.818], [4.124, 2.274, 7.421], [4.291, 9.9, 17.8], [9.264, 4.665, 5.897], [8.663, 8.634, 9.778], [5.684, 2.677, 5.39], [5.074, 8.953, 9.018], [3.736, 3.863, 11.232], [8.369, 0.312, 10.587], [8.797, 4.752, 7.451], [7.192, 8.89, 12.124], [0.835, 5.717, 9.571], [2.145, 7.383, 7.881], [10.11, 0.345, 8.573], [6.439, 5.371, 10.655], [9.858, 9.003, 12.049], [3.526, 3.34, 9.729], [0.971, 0.713, 7.81], [4.201, 2.12, 5.815], [4.209, 0.537, 5.453], [8.827, 8.846, 5.906], [4.861, 7.782, 15.808], [8.755, 10.18, 9.12], [0.707, 1.694, 6.528], [6.186, 9.282, 5.886], [2.077, 8.446, 6.648], [9.853, 7.606, 6.216], [4.667, 9.713, 6.274], [4.349, 3.03, 13.915], [1.888, 8.844, 12.467], [7.931, 5.22, 11.294], [6.761, 4.933, 9.069], [0.854, 7.152, 8.846], [8.826, 3.854, 11.275], [7.365, 2.613, 7.52], [3.797, 2.739, 12.388], [4.688, 10.034, 7.862], [4.467, 9.282, 10.387], [0.554, 6.658, 11.975], [0.919, 8.316, 9.971], [5.769, 10.15, 14.915], [10.065, 7.369, 7.842], [2.804, 2.816, 5.242], [7.881, 3.848, 8.438], [5.976, 7.801, 8.524], [7.617, 3.12, 13.991], [1.689, 9.894, 7.253], [1.978, 3.761, 7.519], [10.406, 4.155, 11.483], [5.236, 4.472, 11.217], [3.549, 8.567, 5.973], [7.71, 10.076, 7.909], [4.723, 8.956, 14.724], [0.976, 5.321, 11.166], [2.926, 2.761, 8.388], [8.186, 3.61, 5.223], [1.425, 3.113, 6.134], [4.84, 8.359, 13.165], [8.474, 9.315, 11.307], [1.201, 7.706, 16.616], [6.226, 7.664, 12.579], [8.208, 2.969, 12.452], [3.645, 2.011, 14.955], [0.72, 8.244, 11.584], [9.304, 6.249, 5.48], [7.235, 2.443, 5.898], [7.643, 9.903, 6.299], [7.726, 0.898, 5.607], [8.645, 3.252, 9.744], [2.497, 4.89, 11.494], [0.268, 4.088, 5.563], [0.856, 7.983, 5.665], [8.408, 4.817, 23.724], [7.284, 8.438, 16.585], [1.864, 3.065, 23.348], [9.218, 6.773, 17.771], [8.406, 1.318, 23.72], [0.393, 10.066, 21.963], [9.779, 8.315, 22.249], [4.364, 1.088, 20.156], [6.569, 9.684, 18.892], [0.391, 3.067, 21.961], [5.529, 8.216, 17.779], [1.84, 1.43, 19.637], [9.608, 4.829, 20.169], [3.116, 10.072, 21.765], [4.21, 8.403, 20.079], [1.865, 10.066, 23.35], [1.865, 6.564, 23.344], [7.116, 6.565, 23.352], [4.087, 4.947, 20.07], [3.321, 2.918, 19.517], [4.531, 8.317, 22.246], [2.947, 10.065, 19.538], [3.159, 8.318, 23.716], [8.324, 10.187, 19.651], [8.377, 6.4, 19.547], [7.24, 1.501, 19.612], [7.112, 3.065, 23.349], [6.933, 1.113, 16.917], [8.541, 3.071, 19.628], [2.862, 0.66, 16.301], [0.716, 1.316, 23.776], [3.721, 1.773, 17.707], [3.159, 4.815, 23.715], [9.779, 1.316, 22.249], [0.383, 1.264, 18.215], [5.968, 8.319, 23.777], [5.641, 3.064, 21.958], [3.727, 4.486, 14.328], [8.148, 4.466, 14.724], [1.67, 8.548, 19.866], [5.591, 1.077, 18.472], [3.118, 6.567, 21.76], [2.318, 6.697, 14.447], [5.643, 6.567, 21.962], [4.526, 1.315, 22.249], [0.718, 4.818, 23.774], [5.97, 3.1, 13.947], [8.367, 10.066, 21.765], [7.114, 10.066, 23.349], [9.777, 4.816, 22.249], [8.409, 8.316, 23.722], [5.504, 5.082, 18.431], [0.718, 8.313, 23.775], [2.913, 6.779, 19.693], [0.354, 8.164, 18.314], [0.856, 4.633, 15.858], [9.787, 2.943, 18.131], [9.516, 10.165, 17.97], [7.405, 4.599, 18.982], [8.366, 6.566, 21.766], [0.393, 6.565, 21.955], [5.967, 4.816, 23.773], [6.572, 5.783, 16.584], [5.292, 3.126, 18.874], [4.53, 4.815, 22.244], [5.965, 1.315, 23.775], [3.112, 3.061, 21.761], [3.158, 1.317, 23.724], [2.15, 3.962, 18.277], [8.363, 3.069, 21.765], [9.307, 8.302, 20.004], [5.645, 10.067, 21.956], [9.632, 7.017, 14.816], [8.086, 6.452, 15.634], [6.745, 6.773, 13.814], [0.349, 4.693, 18.496], [3.228, 9.592, 14.927], [8.148, 1.758, 14.679], [1.154, 6.383, 18.901], [8.506, 9.429, 14.39], [6.488, 6.905, 19.083], [1.35, 8.209, 14.657], [1.296, 1.826, 16.497], [5.067, 6.013, 14.905], [1.678, 10.065, 17.828], [7.676, 7.306, 8.756], [4.114, 6.671, 18.074], [3.606, 9.243, 11.914], [2.577, 4.297, 16.207], [7.787, 10.443, 15.666], [9.679, 1.245, 20.133], [0.567, 9.803, 14.997], [4.371, 4.402, 16.767], [6.007, 6.849, 11.174]]}, "structure_after_r2SCAN": {"cell_angstrom": [10.5, 10.5, 29.0], "elements": "O O O Si O O Si Si O O O O O O Si O O Si Si O O O Si O O Si Si Si Si O O O Si Si O O O O O O O O O Si O Si O O O O O O Si Si Si O Si O Si O Si O O Si O Si Si O O O O O O O Hf O O O Hf O O O Hf O O O O Hf Hf Hf O Hf Hf Hf O Hf Hf O Hf O Hf Hf O O O Hf Hf O O O O O Hf O O O Hf O O O Hf Hf O Hf O Hf Hf O O O O O O O O O Hf O O O O O O O O U O Li O O O O O U O Li O Li O Li U U O O O O", "tags": "0010101110110011100001100000111101010111100011001100110001111111000011002121222112111212221121211121112122122111121222122221211111122211222212121111111111111111111111", "positions_angstrom": [[1.993, 1.491, 8.818], [4.124, 2.274, 7.421], [4.586, 9.585, 17.78], [9.264, 4.665, 5.897], [8.699, 8.652, 9.819], [5.684, 2.677, 5.39], [5.082, 8.981, 9.032], [3.706, 3.841, 11.253], [8.39, 0.348, 10.571], [8.797, 4.752, 7.451], [7.443, 8.91, 12.272], [0.848, 5.726, 9.589], [2.145, 7.383, 7.881], [10.11, 0.345, 8.573], [6.493, 5.258, 10.734], [10.052, 9.172, 12.001], [3.534, 3.362, 9.723], [0.971, 0.713, 7.81], [4.201, 2.12, 5.815], [4.209, 0.537, 5.453], [8.827, 8.846, 5.906], [5.2, 7.435, 15.824], [8.756, 10.182, 9.114], [0.707, 1.694, 6.528], [6.186, 9.282, 5.886], [2.077, 8.446, 6.648], [9.853, 7.606, 6.216], [4.667, 9.713, 6.274], [4.562, 2.723, 13.831], [2.06, 8.788, 12.415], [7.824, 4.8, 11.514], [6.803, 4.893, 9.146], [0.854, 7.152, 8.846], [8.887, 3.603, 11.274], [7.365, 2.613, 7.52], [3.929, 2.625, 12.3], [4.688, 10.034, 7.862], [4.632, 9.354, 10.444], [0.558, 6.704, 11.958], [0.972, 8.335, 9.941], [6.235, 9.713, 14.868], [10.065, 7.369, 7.842], [2.804, 2.816, 5.242], [7.881, 3.848, 8.438], [5.854, 7.755, 8.494], [7.828, 2.677, 13.91], [1.689, 9.894, 7.253], [1.978, 3.761, 7.519], [10.4, 4.144, 11.472], [5.088, 4.696, 11.255], [3.549, 8.567, 5.973], [7.71, 10.076, 7.909], [5.109, 8.583, 14.716], [0.954, 5.322, 11.185], [2.926, 2.761, 8.388], [8.186, 3.61, 5.223], [1.425, 3.113, 6.134], [5.142, 8.02, 13.151], [8.614, 9.396, 11.332], [1.469, 7.528, 16.524], [6.616, 7.543, 12.596], [8.5, 2.539, 12.402], [3.836, 1.674, 14.87], [0.834, 8.279, 11.55], [9.304, 6.249, 5.48], [7.235, 2.443, 5.898], [7.643, 9.903, 6.299], [7.726, 0.898, 5.607], [8.704, 3.19, 9.686], [2.434, 4.804, 11.562], [0.268, 4.088, 5.563], [0.856, 7.983, 5.665], [8.746, 4.473, 23.73], [7.639, 8.078, 16.587], [2.202, 2.72, 23.354], [9.561, 6.413, 17.788], [8.744, 0.974, 23.726], [0.73, 9.722, 21.969], [10.117, 7.971, 22.255], [4.705, 0.723, 20.138], [6.893, 9.361, 18.871], [0.728, 2.723, 21.967], [5.869, 7.881, 17.797], [2.199, 1.052, 19.706], [9.947, 4.49, 20.168], [3.453, 9.728, 21.771], [4.552, 8.06, 20.079], [2.203, 9.722, 23.356], [2.203, 6.22, 23.35], [7.453, 6.221, 23.358], [4.424, 4.605, 20.078], [3.657, 2.564, 19.572], [4.869, 7.973, 22.253], [3.277, 9.704, 19.573], [3.497, 7.973, 23.722], [8.649, 9.852, 19.644], [8.699, 6.058, 19.558], [7.588, 1.157, 19.556], [7.45, 2.721, 23.355], [7.169, 0.775, 16.844], [8.86, 2.744, 19.627], [3.104, 0.176, 16.3], [1.054, 0.972, 23.782], [4.018, 1.494, 17.588], [3.497, 4.471, 23.721], [10.116, 0.972, 22.255], [0.723, 0.958, 18.298], [6.306, 7.975, 23.783], [5.979, 2.72, 21.965], [4.061, 4.154, 14.403], [8.265, 4.06, 14.655], [2.0, 8.176, 19.856], [5.904, 0.763, 18.433], [3.455, 6.223, 21.767], [2.482, 6.6, 14.186], [5.981, 6.223, 21.968], [4.864, 0.971, 22.255], [1.056, 4.474, 23.78], [6.189, 2.59, 13.767], [8.704, 9.722, 21.772], [7.452, 9.722, 23.355], [10.115, 4.472, 22.255], [8.747, 7.972, 23.728], [5.821, 4.716, 18.436], [1.056, 7.969, 23.781], [3.264, 6.427, 19.689], [0.679, 7.768, 18.303], [1.319, 4.169, 15.796], [10.083, 2.599, 18.12], [9.816, 9.89, 17.955], [7.728, 4.259, 18.985], [8.703, 6.222, 21.772], [0.731, 6.221, 21.961], [6.305, 4.471, 23.78], [6.866, 5.443, 16.568], [5.621, 2.76, 18.93], [4.868, 4.471, 22.251], [6.303, 0.971, 23.781], [3.45, 2.717, 21.768], [3.496, 0.973, 23.73], [2.394, 3.532, 18.408], [8.701, 2.725, 21.771], [9.643, 7.964, 19.993], [5.983, 9.723, 21.962], [9.943, 6.516, 14.831], [8.379, 6.044, 15.609], [7.226, 6.65, 13.78], [0.654, 4.379, 18.471], [3.628, 9.238, 14.875], [8.425, 1.346, 14.623], [1.536, 6.034, 18.809], [9.167, 9.069, 14.613], [6.832, 6.57, 19.075], [1.592, 8.095, 14.589], [1.656, 1.554, 16.573], [5.1, 5.629, 15.103], [1.996, 9.769, 17.872], [7.456, 7.312, 9.113], [4.47, 6.338, 18.094], [3.862, 9.079, 12.016], [2.908, 3.49, 16.3], [8.182, 10.078, 15.731], [10.024, 0.907, 20.141], [1.23, 9.829, 15.195], [4.696, 3.997, 16.868], [6.5, 6.856, 11.099]]}, "run_times": ["melt and quench of 2 cells with the learned potential PET-MAD, 64 runs (166 atoms): 2,204 to 5,526 s each on 4 vCPUs (AMD EPYC, Intel Xeon).", "r²SCAN relaxation, 127 runs (166 atoms): 460 to 5,782 s each on 16 vCPUs (AMD EPYC, Intel Xeon).", "HSE06 single point, 4 runs (166 atoms): 668 to 1,312 s each on 16 vCPUs (AMD EPYC, Intel Xeon)."]}